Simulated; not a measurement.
{"formula": "AgGaTeSe", "space_group": "Cc", "property": "point defect", "of": {"defect": "Ni on Ga's site"}, "method": {"name": "DD-RSH-CAM supercell at one k-point, with the atoms held where r²SCAN+rVV10 left them after a search in PBEsol, and corrected for its size", "program": "VASP 6.6.1, with our DFT code for the band gap and the permittivities, and pydefect 0.10.1 for the correction", "known_error": "Only four levels of V to Ni in semiconductors were checked, which were 0.5 eV from measured ones on average and up to 1.2."}, "notes": ["Charges from +3 to −3 were calculated, in a supercell of 48 atoms whose images lie 11.2 Å apart. There, at one mean-value k-point, away from Γ, VASP relaxed 33 defect structures with PBEsol, and then, with r²SCAN+rVV10, the best at each charge that the defect held. A relaxation stops, often at its first step in the second functional, once it is predicted to gain under 4 meV more in the first or 8 meV in the second, and that gain is counted. One that runs out of steps may have up to 50 meV left. The size correction (after Kumagai and Oba) uses a static permittivity of 11.2 to 11.7 by axis.", "Where Ni has a partly filled d or f shell, its levels are less sure, since its structures and spins come from semilocal functionals, and a hybrid too can misplace such a shell.", "Only the nearest neighbours are listed, so longer bonds may be left out.", "The remaining notes are on the crystal's structure and ground state.", "r²SCAN+rVV10 puts Cu's and Ag's filled d levels too high, so such a compound's gap is typically 0.6 to 1.1 eV too narrow, and can close."], "caution": "Some of these results are doubtful; see the notes after them.", "structure": {"cell": {"a": 8.706, "b": 8.704, "c": 7.113, "beta": 126.12}, "sites": [["Ag", "4a", 0, 0.135, 0], ["Ga", "4a", 0.0229, 0.3848, 0.4991], ["Te", "4a", 0.152, 0.1351, 0.7505], ["Se", "4a", 0.1268, 0.3899, 0.2485]], "relaxed_in": "r²SCAN+rVV10", "starting_structure": "a calculated one from the Open Quantum Materials Database"}, "values": {"host_band_gap_eV": 1.64, "stable_charges": [0, -1], "transition_levels": [{"charges": "0/-1", "above_valence_band_eV": 0.04, "below_conduction_band_eV": 1.6}]}, "ground_state": {"method": "r²SCAN+rVV10", "program": "our DFT code", "energy_above_hull_meV_per_atom": 12, "magnetic_order": "none"}, "notes_on_the_results": {"notes": ["VASP then ran DD-RSH-CAM on six of the defect's structures and on the perfect cell, with the atoms held. Those are the states that were stable in r²SCAN or might become so, with any other spin that lay lowest in PBEsol but that neither of the two could hold, and the hybrid hasn't tested any other charge. The valence-band top is the perfect cell's highest level, moved by r²SCAN's step from its k-point to the true top, and the gap of 1.6 eV is DD-RSH-CAM's by our DFT code. These values leave out spin–orbit coupling, which narrows the ground state's gap by 0.09 eV. DD-RSH-CAM's share of exact exchange falls from 100% at short range to 11% at long range, which is the inverse of the crystal's electronic permittivity, and is half way between at 0.4 Å.", "As the Fermi level rises through the gap, the defect's charge goes from 0 to −1. (0/−1) lies 0.04 eV above the valence-band top and 1.60 eV below the conduction-band bottom. No positive state was found to be stable in the gap (though the crossing (+1/0) lies only 0.23 eV inside the valence band).", "Counting from the valence-band top, the study from r²SCAN+rVV10's energies, in HSE06's gap of 1.3 eV, has (0/−1) at 0.48 eV. That puts (0/−1) 0.81 eV below HSE06's conduction-band bottom.", "At a charge of −1, with two unpaired electrons and 94% of the atoms' spin on one Ni, it has 2 Se at 2.35 Å and 2 Te at 2.56 Å, where Ga had 2 Se at 2.43 Å and 2 Te at 2.61 Å. At a charge of 0, with three unpaired electrons and 66% of the atoms' spin on one Ni, it has 2 Se at 2.34 Å and 2 Te at 2.53 Å, where Ga had 2 Se at 2.43 Å and 2 Te at 2.61 Å.", "In DD-RSH-CAM some of the charge is in a band at a charge of +3, so that state is left out.", "At a charge of +1, DD-RSH-CAM leaves a force of 1.4 eV/Å, net of any in the perfect cell, on an atom of a localised state that misses being stable by 0.23 eV, so that state might gain up to some tenths of an eV by relaxing."]}, "run_times": {"this_property": ["Our DFT code, r²SCAN DFPT permittivity and Born charges with their ground state (8 atoms, 180 k-points, further k-points of its own for the field's response): 4.0 min on 16 vCPUs (AMD EPYC).", "Our DFT code, RPA@r²SCAN dielectric matrix at one q-point with its ground state (8 atoms, 4 k-points, 908 empty bands, 150 eV screening cutoff): 34 s on 16 vCPUs (AMD EPYC).", "Our DFT code, DD-RSH-CAM single point (8 atoms, 75 k-points): 1.8 min on 16 vCPUs (AMD EPYC).", "Our DFT code, DD-RSH-CAM's screened stand-in single point with band energies (8 atoms, 75 k-points, bands at 2 k-points): 2.7 min on 16 vCPUs (AMD EPYC).", "Our DFT code, r²SCAN single point, 2 runs (8 atoms): 15 s (48 k-points) and 31 s (180 k-points) on 4 vCPUs (AMD EPYC).", "Our DFT code, r²SCAN single point with band energies (8 atoms, 5×5×5 k-mesh, bands at 171 k-points): 18 s on 16 vCPUs (AMD EPYC).", "Our DFT code, r²SCAN single point with band energies, 2 runs (8 atoms): 15 s (80 k-points, bands at 4 k-points) and 20 s (5×5×5 k-mesh, bands at 5 k-points) on 4 vCPUs (AMD EPYC).", "Our DFT code, HSE06 single point with band energies (8 atoms, 75 k-points, bands at 1 k-point): 1.8 min on 16 vCPUs (AMD EPYC).", "Our DFT code, HSE06 single point (8 atoms, 75 k-points): 94 s on 16 vCPUs (AMD EPYC).", "Our DFT code, r²SCAN DFPT Γ-point phonons, permittivity and Born charges with their ground state (8 atoms, 5×5×5 k-mesh, 294-point k-mesh for the density and further k-points of its own for the field's response): 3.2 min on 16 vCPUs (AMD EPYC).", "pydefect, finite-size charge corrections, 40 runs: 2 to 3 s each on 4 vCPUs, summing to 84 s.", "Its runs, timed or not, include those on the perfect crystal, and the semilocal search for the defect's structures."]}}